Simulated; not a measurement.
{"formula": "Pb2BiIrO8", "space_group": "Cmmm", "property": "relaxed structure and formation energy", "method": {"name": "r²SCAN", "program": "dft", "known_error": "On oxides and halides in our tests, it missed measured formation enthalpies by 0.07 eV per atom and volumes by 1% on average. Its competing phases and elements may have used any of our builds. Put on one zero, their energies agreed within 0.13 meV per atom in nine of ten, but about one magnetic run in fifty ended in another state."}, "notes": ["The values with spin–orbit coupling rest on a further run, with no atom moved and the spins started along c. All the others leave it out. In our tests on four compounds of Pb, formation energies lay 0.12 eV per atom below measured enthalpies on average without the coupling, and 0.03 below with it.", "The hull is built from a list of measured and predicted phases of these elements, in the same method. Most of those were relaxed by a learned potential and then loosely by DFT, which in a few left the potential's cell as it was.", "In our tests the cohesive energies of 22 transition metals missed by 0.4 eV per atom on average, and a compound carries its elements' errors in proportion.", "Without spin–orbit coupling, which lowers free atoms of Tl, Pb, Bi and Po, the cohesive energy is too high.", "The states at the Fermi level are averaged over about 0.1 eV.", "A label such as O1 counts that element's sites, in the structure's order.", "The formation energy is relative to fcc Pb, rhombohedral Bi, fcc Ir and O₂ molecules.", "Our list of phases has no other structure of this formula, so none was compared.", "Without a U, r²SCAN can turn an insulating oxide or halide with moments into a metal.", "The magnetic orders were compared without spin–orbit coupling, which is strong on Ir, and can change which is lowest.", "r²SCAN can give a metal moments that are too large, or that the real one lacks, and can choose the wrong order."], "caution": "Some of these results are doubtful; see the notes after them.", "structure": {"cell": {"a": 6.976, "b": 7.002, "c": 6.768}, "sites": [["Pb", "4k", 0, 0, 0.2586], ["Bi", "2b", 0.5, 0, 0], ["Ir", "2c", 0.5, 0, 0.5], ["O", "4g", 0.1873, 0, 0], ["O", "4h", 0.2203, 0, 0.5], ["O", "8n", 0, 0.3164, 0.2772]], "relaxed_in": "r²SCAN", "before_relaxation": {"source": "a calculated one from the Alexandria database", "space_group": "P2/m", "cell": {"a": 4.99, "b": 6.818, "c": 5.07, "beta": 90.5}, "sites": [["Pb", "2i", 0, 0.2588, 0], ["Bi", "1g", 0.5, 0, 0.5], ["Ir", "1h", 0.5, 0.5, 0.5], ["O", "2m", 0.2094, 0, 0.166], ["O", "2n", 0.2593, 0.5, 0.1901], ["O", "4o", 0.2897, 0.2802, 0.6514]]}}, "values": {"formation_energy_eV_per_atom": -0.952, "energy_above_hull_meV_per_atom": 73, "cohesive_energy_eV_per_atom": 4.1, "band_gap_eV": 0.0, "states_at_fermi_level_per_eV_per_atom": 0.24, "unenhanced_sommerfeld_coefficient_mJ_per_K2_per_mol_of_atoms": 0.57, "density_g_per_cm3": 9.48, "volume_Å3_per_atom": 13.77, "magnetic_order": "antiferromagnetic", "kind_of_order_is_decided_in_this_method": false, "net_moment_μB_per_formula_unit": 0.0, "formation_energy_with_spin_orbit_eV_per_atom": -0.877, "band_gap_with_spin_orbit_eV": 0.0, "states_at_fermi_level_with_spin_orbit_per_eV_per_atom": 0.28, "dimensions_of_bonding": 3, "is_polar": false, "nearest_neighbours_Å": {"Ir–O": 1.95, "Bi–O": 2.18, "Pb–O": 2.18}, "neighbours": {"Pb": "6 O (2 at 2.18, 2 at 2.22 and 2 at 2.24 Å) [PbO₆ octahedron, angles 73 to 100°]", "Bi": "6 O (2 at 2.18 and 4 at 2.27 Å) [BiO₆ octahedron, angles 69 to 111°]", "Ir": "6 O (2 at 1.95 and 4 at 1.98 Å) [IrO₆ octahedron, angles 81 to 99°]", "O1": "1 Bi at 2.18 Å and 2 Pb at 2.18 Å", "O2": "1 Ir at 1.95 Å and 2 Pb at 2.24 Å", "O3": "1 Ir at 1.98 Å, 1 Pb at 2.22 Å and 1 Bi at 2.27 Å"}, "shortest_distances_of_other_pairs_Å": {"Pb–Pb": 3.27, "Bi–Ir": 3.38, "Pb–Ir": 3.85, "Pb–Bi": 3.9}, "lowest_mixture_of_other_formulas": [{"formula": "Pb2Bi2O7", "space_group": "Fdd2", "share_of_atoms": 0.458, "formation_energy_eV_per_atom": -1.13, "structure_is_by_analogy": true}, {"formula": "Pb2Ir2O7", "space_group": "Fd-3m", "share_of_atoms": 0.458, "formation_energy_eV_per_atom": -1.102, "structure_is_from": "the Materials Project"}, {"formula": "O2", "space_group": "C2/m", "share_of_atoms": 0.083, "formation_energy_eV_per_atom": -0.028, "structure_is_from": "the Materials Project"}], "energy_above_that_mixture_meV_per_atom": 73}, "notes_on_the_results": {"notes": ["DFT reaches this structure both by itself and after a learned potential has taken the relaxation's first steps. No distortion of lower symmetry was looked for, except any that an order of spins or orbitals brings, so the crystal may be unstable against one.", "The crystal's relaxation began in space group P2/m with 12 atoms in the primitive cell, and ended within 0.03 Å of the higher symmetry of space group Cmmm.", "Through its 6 O, Pb shares edges with 2 Pb, and corners with 4 Bi and 4 Ir. Through its 6 O, Bi shares edges with 2 Ir, and corners with 8 Pb. Through its 6 O, Ir shares edges with 2 Bi, and corners with 8 Pb.", "The magnetic order is undecided, since the lowest states are too close to rank with confidence."]}, "run_times": {"relaxation_and_ground_state": ["The learned potential PET-MAD, first guess at the structure, which DFT may not use (12 atoms): 11 s on 4 vCPUs (AMD EPYC).", "r²SCAN single point, 7 runs (12 atoms): from 13 s (108 k-points, light settings) to 22 s (144 k-points, spin-polarised, light settings) on 4 vCPUs (Intel Xeon), summing to 2.3 min.", "r²SCAN single point, 7 runs (spin-polarised, light settings): from 11 s (12 atoms, 150 k-points) to 31 s (48 atoms, 36 k-points) on 16 vCPUs (Intel Xeon), summing to 2.0 min.", "r²SCAN relaxation, 7 runs: from 15 s (12 atoms, 96 k-points, spin-polarised, 6 steps) to 72 s (24 atoms, 120 k-points, spin-polarised, 7 steps) on 16 vCPUs (Intel Xeon), summing to 5.3 min.", "r²SCAN single point with band energies (24 atoms, 294 k-points, bands at 225 k-points, spin-polarised): 2.1 min on 16 vCPUs (Intel Xeon).", "r²SCAN single point with density of states (24 atoms, 72 k-points, 576-point k-mesh for the density of states, spin-polarised): 65 s on 16 vCPUs (Intel Xeon).", "r²SCAN+SOC single point with density of states (24 atoms, 72 k-points, 576-point k-mesh for the density of states): 6.1 min on 16 vCPUs (Intel Xeon).", "Together these used 4.6 vCPU-hours."]}}